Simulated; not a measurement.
{"formula": "CaZrV2O8", "space_group": "I-4m2", "property": "refractive index and optical absorption", "method": {"name": "r²SCAN by independent particles, moved to HSE06's gap, without excitons, local fields, phonons or spin–orbit coupling", "program": "dft", "known_error": "In our tests on 54 crystals with direct gaps over 1.2 eV, it missed the refractive index measured below the gap by 3% on average, while Abbe numbers were about a quarter too high, and absorption near the edge was often only half the measured."}, "notes": ["The onsets share the error of HSE06's gap. In our tests on 25 oxides of early transition metals to which it gave 2 to 4 eV, HSE06 missed the measured gap, mostly an edge of absorption, by 0.4 eV on average, and was usually too wide.", "The remaining notes are on the crystal's structure and ground state.", "In our tests on thirteen oxides of pentavalent V, the gap in r²SCAN was from 13% narrower than the measured one to 30% wider, and more often wider."], "structure": {"cell": {"a": 7.011, "c": 6.143}, "sites": [["Ca", "2a", 0, 0, 0], ["Zr", "2c", 0, 0.5, 0.25], ["V", "2b", 0, 0, 0.5], ["V", "2d", 0, 0.5, 0.75], ["O", "8i", 0.1964, 0, 0.6649], ["O", "8i", 0.3219, 0, 0.0612]], "relaxed_in": "r²SCAN", "starting_structure": "a calculated one from the Materials Project"}, "values": {"refractive_index_at_long_wavelengths": 2.11, "electronic_permittivity": 4.46, "refractive_index_at_589_nm": 2.17, "refractive_index_at_589_nm_by_polarisation": {"across c": 2.1, "along c": 2.31}, "birefringence_at_long_wavelengths": 0.187, "birefringence_at_589_nm": 0.203, "abbe_number": 24, "onset_of_direct_absorption_at_1_per_μm_eV": 4.38, "onset_above_band_gap_eV": 0.4, "onset_of_direct_absorption_at_10_per_μm_eV": 4.9, "direct_absorption_at_589_nm_per_μm": 0, "efficiency_of_an_ideal_solar_cell_0.5_μm_thick_by_direct_absorption_percent": 0.0}, "ground_state": {"method": "r²SCAN", "program": "dft", "energy_above_hull_meV_per_atom": 0, "magnetic_order": "none"}, "notes_on_the_results": {"notes": ["Every transition is moved up by 1.09 eV, which makes the least direct gap 3.98 eV, as in HSE06. That is also its band gap.", "The transition across r²SCAN's least direct gap, at Γ, is forbidden or nearly so: its Kane energy 2|p|²/m is under 0.01 eV. The first transition at that point whose mean Kane energy is 1 eV or more lies 0.55 eV higher.", "Direct absorption that is under 1 per μm, but can still matter in a thick piece, begins at the least direct gap of 3.98 eV.", "Some polarisation reaches 1 per μm at 4.26 eV, and at 4.51 eV all of them do, a spread of 0.24 eV. By axis, it is first reached at 4.26 eV across c and 4.51 eV along c.", "Up to 11 eV, the mean ε₂, smoothed, has peaks of 6.6 at 5.4 eV and 7.1 at 8.1 eV."]}, "run_times": {"this_property": ["HSE06 single point with band energies (12 atoms, 4×4×4 k-mesh, bands at 1 k-point): 14 s on 16 vCPUs (AMD EPYC).", "r²SCAN single point with independent-particle optics, 2 runs (12 atoms, 5×5×5 k-mesh): 16 s (1 k-point for the optics, 39 empty bands) and 1.8 min (55 empty bands) on 4 vCPUs (AMD EPYC).", "Together these used 12 vCPU-minutes."]}}